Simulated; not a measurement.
{"formula": "NaCuZrS3", "space_group": "Cmcm", "property": "relaxed structure and formation energy", "method": {"name": "r²SCAN", "program": "dft", "known_error": "On compounds other than oxides and halides in our tests, it missed measured formation enthalpies by 0.06 eV per atom and volumes by 1.6% on average. Its competing phases and elements may have used any of our builds. Put on one zero, their energies agreed within 0.13 meV per atom in nine of ten, but about one magnetic run in fifty ended in another state."}, "notes": ["The hull is built from a list of measured and predicted phases of these elements, in the same method. Most of those were relaxed by a learned potential and then loosely by DFT, which in a few left the potential's cell as it was.", "In our tests the cohesive energies of 22 transition metals missed by 0.4 eV per atom on average, and a compound carries its elements' errors in proportion.", "A label such as S1 counts that element's sites, in the structure's order.", "The formation energy is relative to bcc Na, fcc Cu, ω-Zr (lower in r²SCAN than its usual form) and orthorhombic S₈.", "Our list of phases has no other structure of this formula, so none was compared.", "r²SCAN puts Cu's and Ag's filled d levels too high, so such a compound's gap is typically 0.6 to 1.1 eV too narrow, and can close."], "caution": "Some of these results are doubtful; see the notes after them.", "values": {"formation_energy_eV_per_atom": -1.412, "energy_above_hull_meV_per_atom": 0, "cohesive_energy_eV_per_atom": 4.67, "band_gap_eV": 0.79, "gap_is_direct": false, "least_direct_gap_eV": 0.81, "density_g_per_cm3": 3.87, "volume_Å3_per_atom": 19.58, "magnetic_order": "none", "dimensions_of_bonding": 3, "is_polar": false, "nearest_neighbours_Å": {"Cu–S": 2.27, "Zr–S": 2.58, "Na–S": 2.91}, "neighbours": {"Na": "8 S (2 at 2.91, 4 at 3.04 and 2 at 3.41 Å) and 2 Cu at 3.40 Å", "Cu": "4 S (2 at 2.27 and 2 at 2.32 Å) and 4 Zr at 3.09 Å [CuS₄ tetrahedron]", "Zr": "6 S (4 at 2.58 and 2 at 2.64 Å) and 4 Cu at 3.09 Å [ZrS₆ octahedron]", "S1": "2 Cu at 2.32 Å (106° apart), 2 Zr at 2.64 Å and 2 Na at 2.91 Å", "S2": "1 Cu at 2.27 Å, 2 Zr at 2.58 Å and 3 Na (2 at 3.04 and 1 at 3.41 Å)"}, "shortest_distances_of_other_pairs_Å": {"Na–Na": 3.7, "Cu–Cu": 3.7, "Zr–Zr": 3.7}, "lowest_mixture_of_other_formulas": [{"formula": "Na2Cu2Zr3S8", "space_group": "C2/m", "share_of_atoms": 0.625, "formation_energy_eV_per_atom": -1.497, "structure_is_by_analogy": true}, {"formula": "Na2Cu2ZrS4", "space_group": "C2/m", "share_of_atoms": 0.375, "formation_energy_eV_per_atom": -1.225, "structure_is_from": "the Materials Project"}], "energy_above_that_mixture_meV_per_atom": -17}, "measured": ["Measured: band gap 1.4 eV (powder, diffuse reflectance)."], "structure": {"cell": {"a": 3.704, "b": 12.969, "c": 9.782}, "sites": [["Na", "4c", 0, 0.2501, 0.25], ["Cu", "4c", 0, 0.5302, 0.25], ["Zr", "4a", 0, 0, 0], ["S", "4c", 0, 0.9229, 0.25], ["S", "8f", 0, 0.3693, 0.5604]], "relaxed_in": "r²SCAN", "before_relaxation": {"source": "a calculated one from the Materials Project", "space_group": "Cmcm", "cell": {"a": 3.712, "b": 13.109, "c": 9.808}, "sites": [["Na", "4c", 0, 0.2492, 0.25], ["Cu", "4c", 0, 0.5297, 0.25], ["Zr", "4a", 0, 0, 0], ["S", "4c", 0, 0.922, 0.25], ["S", "8f", 0, 0.3694, 0.5601]]}}, "notes_on_the_results": {"notes": ["A learned potential took the relaxation's first steps, and DFT finished it. Its relaxation looked for no distortion of lower symmetry, except any that an order of spins or orbitals brings. A separate calculation of its harmonic phonons, in the same method, gave an imaginary mode. That may mean that the crystal would distort at 0 K. These values are for the structure as given.", "Through its 8 S, Na shares faces with 2 Na, edges with 4 Na, 3 Cu and 6 Zr, and corners with 4 Cu and 4 Zr. Through its 4 S, Cu shares edges with 3 Na and 4 Zr, and corners with 4 Na and 2 Cu (Cu–S–Cu 106°). Through its 6 S, Zr shares edges with 6 Na, 4 Cu and 2 Zr, and corners with 4 Na and 2 Zr (Zr–S–Zr 136°).", "The relaxed crystal is itself among the listed phases, one from the Materials Project, and the Materials Project or the COD lists a sample in its space group.", "No moments survive from a start with parallel spins.", "The band gap is indirect, from Γ to the zone-boundary point k = (0, 1, 0). The least direct gap lies at the zone-boundary point k = (0, 1, 0). Here k is in the reciprocal axes of the conventional cell."]}, "run_times": {"relaxation_and_ground_state": ["r²SCAN single point, 3 runs (12 atoms): from 15 s (48 k-points, spin-polarised) to 20 s (160 k-points) on 4 vCPUs (AMD EPYC), summing to 54 s.", "r²SCAN relaxation (12 atoms, 96 k-points, 4 steps): 8 s on 16 vCPUs (AMD EPYC).", "r²SCAN single point with band energies (12 atoms, 120 k-points, bands at 131 k-points): 8 s on 16 vCPUs (AMD EPYC).", "r²SCAN single point with band energies, 3 runs (12 atoms, 120 k-points): from 15 s (bands at 20 k-points) to 15 s (bands at 6 k-points) on 4 vCPUs (AMD EPYC), summing to 45 s.", "Together these used 11 vCPU-minutes."]}}